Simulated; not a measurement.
{"material": "amorphous Hf₀.₈Y₀.₂O₁.₉ on 4H-SiC", "family": "amorphous insulators on GaN and silicon carbide", "design": {"channel": "4H-SiC", "host": "Hf", "guest": "Y", "share": 0.2, "nitrogen": 0}, "what": "one periodic stack of amorphous Hf₀.₈Y₀.₂O₁.₉ and 4H-SiC(0001), with two interfaces", "formula": "Hf24Y6C120H24O69Si120", "method": "Quenched from the melt with the learned potential PET-MAD, and partly relaxed in r²SCAN with the channel's inner planes held. The barriers use this stack's line-up, HSE06 edges for the channel, and dielectric-dependent PBE0 edges for the vibrating glass. The channel is two mirrored halves, whose backs are capped with hydrogen and face each other across a gap.", "check_against_measurements": {"summary": "Barriers for holes were compared with 18 photoemission values from three groups, mostly of simple oxides on GaN. A change of insulator within one group's values was 0.63 eV off, against 1.03 eV for predicting no change, but among the metal oxides alone it was hardly better than predicting no change. Barriers for electrons failed the same check (1.6 eV off, no better than no change), and oxynitrides, the interface's own dipole and the other properties are unchecked.", "properties": {"barrier for holes": {"bar": "missed, with an error in a change of 0.63 eV, where 0.5 was allowed and predicting no change gives 1.03", "least_change_taken_as_resolved": "0.65 eV"}}, "failed": {"barrier for electrons": "an error in a change of 1.63 eV, against a bar of 0.50 and 1.60 for predicting no change"}}, "known_limit": "Against 12 measured cases on GaN and SiC, ten of this method's conduction edges were within about 0.8 eV, as often high as low. MgO's was about 3 eV too low, and that of an oxide of Al and Ti 1.5 eV too high. So a change in the barrier for electrons between insulators was no better than predicting none.", "caveats": ["By our own rule, a cell is partly crystallised if its cations' strongest Bragg peak is over half a perfect crystal's. Glassy ones have 0.15 to 0.4 of it, and some lie between.", "The hybrid's gaps of these glasses can miss those of real films by about 2 eV either way. Silica's is 9.9 eV against a measured 8.9 (Afanas'ev and Stesmans, 2000), and MgO's barriers on GaN are 2.3 eV for holes and 0.1 for electrons, against a measured 1.2 and 2.8 (Supardan and colleagues, 2019)."], "against_photoemission": "This very pair wasn't compared. In the check's HfO₂ on 4H-SiC, the insulator's conduction edge over the channel's valence edge is 0.23 eV above one group's measured value, and the barrier for holes is 0.57 eV above one group's measured value. This design may miss by another amount.", "quench_ps": 13.8, "partly_crystallised": false, "strongest_bragg_peak_of_the_cations": 0.337, "barriers_ev": {"electrons": 0.907, "holes": 2.237}, "r2scan_gap_at_one_k_point_ev": 3.071, "largest_force_left_ev_angstrom": 0.026, "structure_from_learned_potential": {"lattice_angstrom": [[9.228, 5.328, 0.0], [-9.228, 5.328, 0.0], [0.0, 0.0, 44.15]], "sites_fractional": [["Si", 0.0041, 0.5063, 0.622], ["Si", 0.1634, 0.837, 0.622], ["Si", 0.001, 0.0053, 0.6215], ["Si", 0.166, 0.3376, 0.6218], ["Si", 0.3332, 0.6691, 0.619], ["Si", 0.3391, 0.1735, 0.6222], ["Si", 0.4989, 0.5014, 0.6183], ["Si", 0.6634, 0.8327, 0.6211], ["Si", 0.4994, 0.0025, 0.62], ["Si", 0.6704, 0.3434, 0.6209], ["Si", 0.8349, 0.6742, 0.6188], ["Si", 0.8306, 0.1695, 0.6233], ["C", 0.1679, 0.6725, 0.6066], ["C", 0.3324, 0.0033, 0.6077], ["C", 0.1694, 0.1718, 0.608], ["C", 0.3312, 0.501, 0.606], ["C", 0.5005, 0.8364, 0.6061], ["C", 0.5014, 0.3366, 0.6057], ["C", 0.6655, 0.6689, 0.6056], ["C", 0.8316, 0.002, 0.608], ["C", 0.6665, 0.1712, 0.6073], ["C", 0.838, 0.5072, 0.6068], ["C", 0.0011, 0.8398, 0.6059], ["C", 0.9991, 0.3353, 0.6078], ["Si", 0.1665, 0.6678, 0.5639], ["Si", 0.3328, 0.0006, 0.5642], ["Si", 0.1672, 0.1677, 0.5644], ["Si", 0.3322, 0.4995, 0.5633], ["Si", 0.5003, 0.8341, 0.5634], ["Si", 0.5, 0.3333, 0.5634], ["Si", 0.6666, 0.6672, 0.5632], ["Si", 0.8329, 0.0004, 0.5645], ["Si", 0.6669, 0.1675, 0.5642], ["Si", 0.8344, 0.5011, 0.5639], ["Si", 0.0005, 0.8346, 0.5635], ["Si", 0.9997, 0.3334, 0.5645], ["C", 0.1667, 0.5, 0.5495], ["C", 0.3333, 0.8333, 0.5495], ["C", 0.1667, 1.0, 0.5495], ["C", 0.3333, 0.3333, 0.5495], ["C", 0.5, 0.6667, 0.5495], ["C", 0.5, 0.1667, 0.5495], ["C", 0.6667, 0.5, 0.5495], ["C", 0.8333, 0.8333, 0.5495], ["C", 0.6667, 1.0, 0.5495], ["C", 0.8333, 0.3333, 0.5495], ["C", 0.0, 0.6667, 0.5495], ["C", 0.0, 0.1667, 0.5495], ["Si", 0.1667, 0.5, 0.5066], ["Si", 0.3333, 0.8333, 0.5066], ["Si", 0.1667, 1.0, 0.5066], ["Si", 0.3333, 0.3333, 0.5066], ["Si", 0.5, 0.6667, 0.5066], ["Si", 0.5, 0.1667, 0.5066], ["Si", 0.6667, 0.5, 0.5066], ["Si", 0.8333, 0.8333, 0.5066], ["Si", 0.6667, 1.0, 0.5066], ["Si", 0.8333, 0.3333, 0.5066], ["Si", 0.0, 0.6667, 0.5066], ["Si", 0.0, 0.1667, 0.5066], ["C", 0.1667, 0.6667, 0.4924], ["C", 0.3333, 0.0, 0.4924], ["C", 0.1667, 0.1667, 0.4924], ["C", 0.3333, 0.5, 0.4924], ["C", 0.5, 0.8333, 0.4924], ["C", 0.5, 0.3333, 0.4924], ["C", 0.6667, 0.6667, 0.4924], ["C", 0.8333, 0.0, 0.4924], ["C", 0.6667, 0.1667, 0.4924], ["C", 0.8333, 0.5, 0.4924], ["C", 0.0, 0.8333, 0.4924], ["C", 0.0, 0.3333, 0.4924], ["Si", 0.1667, 0.6667, 0.4496], ["Si", 0.3333, 0.0, 0.4496], ["Si", 0.1667, 0.1667, 0.4496], ["Si", 0.3333, 0.5, 0.4496], ["Si", 0.5, 0.8333, 0.4496], ["Si", 0.5, 0.3333, 0.4496], ["Si", 0.6667, 0.6667, 0.4496], ["Si", 0.8333, 0.0, 0.4496], ["Si", 0.6667, 0.1667, 0.4496], ["Si", 0.8333, 0.5, 0.4496], ["Si", 0.0, 0.8333, 0.4496], ["Si", 0.0, 0.3333, 0.4496], ["C", 1.0, 0.5, 0.4355], ["C", 0.1667, 0.8333, 0.4355], ["C", 0.0, 0.0, 0.4355], ["C", 0.1667, 0.3333, 0.4355], ["C", 0.3333, 0.6667, 0.4355], ["C", 0.3333, 0.1667, 0.4355], ["C", 0.5, 0.5, 0.4355], ["C", 0.6667, 0.8333, 0.4355], ["C", 0.5, 1.0, 0.4355], ["C", 0.6667, 0.3333, 0.4355], ["C", 0.8333, 0.6667, 0.4355], ["C", 0.8333, 0.1667, 0.4355], ["Si", 1.0, 0.5, 0.3926], ["Si", 0.1667, 0.8333, 0.3926], ["Si", 0.0, 0.0, 0.3926], ["Si", 0.1667, 0.3333, 0.3926], ["Si", 0.3333, 0.6667, 0.3926], ["Si", 0.3333, 0.1667, 0.3926], ["Si", 0.5, 0.5, 0.3926], ["Si", 0.6667, 0.8333, 0.3926], ["Si", 0.5, 1.0, 0.3926], ["Si", 0.6667, 0.3333, 0.3926], ["Si", 0.8333, 0.6667, 0.3926], ["Si", 0.8333, 0.1667, 0.3926], ["C", 0.1667, 0.6667, 0.3783], ["C", 0.3333, 0.0, 0.3783], ["C", 0.1667, 0.1667, 0.3783], ["C", 0.3333, 0.5, 0.3783], ["C", 0.5, 0.8333, 0.3783], ["C", 0.5, 0.3333, 0.3783], ["C", 0.6667, 0.6667, 0.3783], ["C", 0.8333, 0.0, 0.3783], ["C", 0.6667, 0.1667, 0.3783], ["C", 0.8333, 0.5, 0.3783], ["C", 0.0, 0.8333, 0.3783], ["C", 0.0, 0.3333, 0.3783], ["H", 0.1667, 0.6667, 0.3541], ["H", 0.3333, 0.0, 0.3541], ["H", 0.1667, 0.1667, 0.3541], ["H", 0.3333, 0.5, 0.3541], ["H", 0.5, 0.8333, 0.3541], ["H", 0.5, 0.3333, 0.3541], ["H", 0.6667, 0.6667, 0.3541], ["H", 0.8333, 0.0, 0.3541], ["H", 0.6667, 0.1667, 0.3541], ["H", 0.8333, 0.5, 0.3541], ["H", 0.0, 0.8333, 0.3541], ["H", 0.0, 0.3333, 0.3541], ["Si", 0.0028, 0.5007, 0.9989], ["Si", 0.1687, 0.8334, 0.9982], ["Si", 0.9991, 0.9981, 0.0001], ["Si", 0.1614, 0.3278, 0.0005], ["Si", 0.3343, 0.6712, 0.0003], ["Si", 0.33, 0.1622, 0.0013], ["Si", 0.5001, 0.4981, 0.0002], ["Si", 0.6714, 0.8352, 0.9982], ["Si", 0.5038, 0.0025, 0.9994], ["Si", 0.6669, 0.3345, 1.0], ["Si", 0.8349, 0.6662, 0.9991], ["Si", 0.8355, 0.1683, 0.0016], ["C", 0.1674, 0.6674, 0.014], ["C", 0.3353, 0.9988, 0.0141], ["C", 0.1647, 0.1647, 0.0145], ["C", 0.3318, 0.4989, 0.0129], ["C", 0.504, 0.835, 0.0133], ["C", 0.4988, 0.3322, 0.0143], ["C", 0.6667, 0.6662, 0.013], ["C", 0.8338, 0.9991, 0.0147], ["C", 0.6674, 0.1688, 0.0144], ["C", 0.8346, 0.5002, 0.0136], ["C", 0.0009, 0.8324, 0.0136], ["C", 0.0017, 0.335, 0.0147], ["Si", 0.1666, 0.667, 0.0567], ["Si", 0.3337, 0.9994, 0.0568], ["Si", 0.1659, 0.1661, 0.0573], ["Si", 0.3328, 0.4998, 0.0567], ["Si", 0.501, 0.8339, 0.0566], ["Si", 0.5001, 0.3333, 0.0571], ["Si", 0.6668, 0.6669, 0.0565], ["Si", 0.8331, 0.9993, 0.0571], ["Si", 0.6664, 0.1671, 0.0571], ["Si", 0.8338, 0.5002, 0.0566], ["Si", 0.0002, 0.8329, 0.0566], ["Si", 0.0006, 0.334, 0.0572], ["C", 0.1667, 0.5, 0.0712], ["C", 0.3333, 0.8333, 0.0712], ["C", 0.1667, 1.0, 0.0712], ["C", 0.3333, 0.3333, 0.0712], ["C", 0.5, 0.6667, 0.0712], ["C", 0.5, 0.1667, 0.0712], ["C", 0.6667, 0.5, 0.0712], ["C", 0.8333, 0.8333, 0.0712], ["C", 0.6667, 1.0, 0.0712], ["C", 0.8333, 0.3333, 0.0712], ["C", 0.0, 0.6667, 0.0712], ["C", 0.0, 0.1667, 0.0712], ["Si", 0.1667, 0.5, 0.1141], ["Si", 0.3333, 0.8333, 0.1141], ["Si", 0.1667, 1.0, 0.1141], ["Si", 0.3333, 0.3333, 0.1141], ["Si", 0.5, 0.6667, 0.1141], ["Si", 0.5, 0.1667, 0.1141], ["Si", 0.6667, 0.5, 0.1141], ["Si", 0.8333, 0.8333, 0.1141], ["Si", 0.6667, 1.0, 0.1141], ["Si", 0.8333, 0.3333, 0.1141], ["Si", 0.0, 0.6667, 0.1141], ["Si", 0.0, 0.1667, 0.1141], ["C", 0.1667, 0.6667, 0.1283], ["C", 0.3333, 0.0, 0.1283], ["C", 0.1667, 0.1667, 0.1283], ["C", 0.3333, 0.5, 0.1283], ["C", 0.5, 0.8333, 0.1283], ["C", 0.5, 0.3333, 0.1283], ["C", 0.6667, 0.6667, 0.1283], ["C", 0.8333, 0.0, 0.1283], ["C", 0.6667, 0.1667, 0.1283], ["C", 0.8333, 0.5, 0.1283], ["C", 0.0, 0.8333, 0.1283], ["C", 0.0, 0.3333, 0.1283], ["Si", 0.1667, 0.6667, 0.1711], ["Si", 0.3333, 0.0, 0.1711], ["Si", 0.1667, 0.1667, 0.1711], ["Si", 0.3333, 0.5, 0.1711], ["Si", 0.5, 0.8333, 0.1711], ["Si", 0.5, 0.3333, 0.1711], ["Si", 0.6667, 0.6667, 0.1711], ["Si", 0.8333, 0.0, 0.1711], ["Si", 0.6667, 0.1667, 0.1711], ["Si", 0.8333, 0.5, 0.1711], ["Si", 0.0, 0.8333, 0.1711], ["Si", 0.0, 0.3333, 0.1711], ["C", 1.0, 0.5, 0.1852], ["C", 0.1667, 0.8333, 0.1852], ["C", 0.0, 0.0, 0.1852], ["C", 0.1667, 0.3333, 0.1852], ["C", 0.3333, 0.6667, 0.1852], ["C", 0.3333, 0.1667, 0.1852], ["C", 0.5, 0.5, 0.1852], ["C", 0.6667, 0.8333, 0.1852], ["C", 0.5, 1.0, 0.1852], ["C", 0.6667, 0.3333, 0.1852], ["C", 0.8333, 0.6667, 0.1852], ["C", 0.8333, 0.1667, 0.1852], ["Si", 1.0, 0.5, 0.2281], ["Si", 0.1667, 0.8333, 0.2281], ["Si", 0.0, 0.0, 0.2281], ["Si", 0.1667, 0.3333, 0.2281], ["Si", 0.3333, 0.6667, 0.2281], ["Si", 0.3333, 0.1667, 0.2281], ["Si", 0.5, 0.5, 0.2281], ["Si", 0.6667, 0.8333, 0.2281], ["Si", 0.5, 1.0, 0.2281], ["Si", 0.6667, 0.3333, 0.2281], ["Si", 0.8333, 0.6667, 0.2281], ["Si", 0.8333, 0.1667, 0.2281], ["C", 0.1667, 0.6667, 0.2424], ["C", 0.3333, 0.0, 0.2424], ["C", 0.1667, 0.1667, 0.2424], ["C", 0.3333, 0.5, 0.2424], ["C", 0.5, 0.8333, 0.2424], ["C", 0.5, 0.3333, 0.2424], ["C", 0.6667, 0.6667, 0.2424], ["C", 0.8333, 0.0, 0.2424], ["C", 0.6667, 0.1667, 0.2424], ["C", 0.8333, 0.5, 0.2424], ["C", 0.0, 0.8333, 0.2424], ["C", 0.0, 0.3333, 0.2424], ["H", 0.1667, 0.6667, 0.2666], ["H", 0.3333, 0.0, 0.2666], ["H", 0.1667, 0.1667, 0.2666], ["H", 0.3333, 0.5, 0.2666], ["H", 0.5, 0.8333, 0.2666], ["H", 0.5, 0.3333, 0.2666], ["H", 0.6667, 0.6667, 0.2666], ["H", 0.8333, 0.0, 0.2666], ["H", 0.6667, 0.1667, 0.2666], ["H", 0.8333, 0.5, 0.2666], ["H", 0.0, 0.8333, 0.2666], ["H", 0.0, 0.3333, 0.2666], ["O", 0.8902, 0.0873, 0.8217], ["O", 0.532, 0.893, 0.9063], ["Hf", 0.2028, 0.4276, 0.798], ["O", 0.6909, 0.8462, 0.9606], ["Hf", 0.0595, 0.0694, 0.8133], ["O", 0.8641, 0.1479, 0.745], ["O", 0.3375, 0.6711, 0.9627], ["O", 0.4473, 0.132, 0.9066], ["O", 0.3198, 0.3226, 0.915], ["O", 0.6988, 0.7412, 0.7611], ["O", 0.2887, 0.743, 0.7076], ["O", 0.0129, 0.411, 0.7922], ["Y", 0.5768, 0.1907, 0.6885], ["O", 0.4958, 0.9936, 0.6578], ["O", 0.8329, 0.6691, 0.9618], ["Hf", 0.3391, 0.3402, 0.6878], ["O", 0.0156, 0.4022, 0.7173], ["Hf", 0.275, 0.4039, 0.8707], ["O", 0.8691, 0.9388, 0.7111], ["Hf", 0.4408, 0.2999, 0.8108], ["O", 0.594, 0.9995, 0.7167], ["O", 0.6283, 0.4197, 0.905], ["O", 0.1793, 0.8371, 0.962], ["O", 0.3376, 0.667, 0.6562], ["O", 0.6988, 0.7424, 0.8958], ["O", 0.8264, 0.4301, 0.871], ["O", 0.5305, 0.4603, 0.7121], ["O", 0.6739, 0.3601, 0.6571], ["O", 0.8883, 0.6777, 0.9039], ["Hf", 0.4803, 0.5698, 0.7473], ["O", 0.8627, 0.0216, 0.9163], ["O", 0.3407, 0.5841, 0.9009], ["O", 0.332, 0.5814, 0.7713], ["O", 0.0617, 0.9602, 0.9082], ["O", 0.6568, 0.3416, 0.9625], ["Hf", 0.7204, 0.9321, 0.7405], ["O", 0.6122, 0.3786, 0.8386], ["O", 0.0785, 0.8591, 0.728], ["O", 0.36, 0.194, 0.6595], ["Hf", 0.7091, 0.5705, 0.8714], ["Hf", 0.174, 0.5482, 0.6905], ["O", 0.5971, 0.9605, 0.7757], ["Y", 0.8516, 0.4708, 0.9284], ["Hf", 0.8919, 0.736, 0.7548], ["O", 0.1571, 0.3204, 0.9617], ["Hf", 0.4742, 0.8327, 0.6867], ["O", 0.5043, 0.5421, 0.8622], ["O", 0.825, 0.6722, 0.7112], ["O", 0.8813, 0.6728, 0.8427], ["O", 0.0088, 0.9259, 0.78], ["Hf", 0.6335, 0.2426, 0.8786], ["O", 0.4867, 0.4863, 0.9618], ["Hf", 0.4726, 0.2873, 0.9352], ["O", 0.8312, 0.6962, 0.6561], ["O", 0.2295, 0.5053, 0.8391], ["O", 0.6972, 0.2843, 0.7317], ["O", 0.1411, 0.8374, 0.6588], ["O", 0.0268, 0.5182, 0.6583], ["O", 0.5705, 0.7399, 0.7135], ["O", 0.3123, 0.4911, 0.7114], ["O", 0.8381, 0.17, 0.9654], ["O", 0.1797, 0.1836, 0.7113], ["Hf", 0.6986, 0.0391, 0.9342], ["O", 0.6396, 0.8082, 0.6585], ["O", 0.6108, 0.1116, 0.8464], ["Hf", 0.0502, 0.8212, 0.8731], ["O", 0.7427, 0.2228, 0.9126], ["O", 0.7199, 0.2446, 0.7898], ["O", 0.4035, 0.129, 0.7861], ["O", 0.5181, 0.0054, 0.9622], ["O", 0.8266, 0.1677, 0.6601], ["Y", 0.8513, 0.4616, 0.8198], ["O", 0.4876, 0.4436, 0.7803], ["Hf", 0.8854, 0.3491, 0.7533], ["Y", 0.2156, 0.0745, 0.7486], ["O", 0.3225, 0.1576, 0.9644], ["O", 0.1742, 0.3463, 0.6604], ["O", 0.5907, 0.8405, 0.8389], ["O", 0.9976, 0.9974, 0.963], ["Hf", 0.6561, 0.6426, 0.6848], ["O", 0.1821, 0.2304, 0.7823], ["O", 0.4965, 0.5011, 0.6559], ["O", 0.1175, 0.978, 0.8434], ["O", 0.0027, 0.4979, 0.9623], ["Hf", 0.9966, 0.8485, 0.6865], ["O", 0.206, 0.7955, 0.8851], ["O", 0.4129, 0.1105, 0.726], ["O", 0.2697, 0.2724, 0.8357], ["Hf", 0.0801, 0.1498, 0.9245], ["Y", 0.9715, 0.1702, 0.6956], ["Hf", 0.6842, 0.0267, 0.8177], ["O", 0.005, 0.0096, 0.6589], ["Hf", 0.3233, 0.5007, 0.9417], ["O", 0.0868, 0.279, 0.892], ["Y", 0.3309, 0.8958, 0.9253], ["Hf", 0.5284, 0.744, 0.8776], ["O", 0.8808, 0.5586, 0.7716], ["Hf", 0.5543, 0.1179, 0.7581], ["Hf", 0.8548, 0.8256, 0.9311]]}, "structure_after_r2scan": {"lattice_angstrom": [[9.228, 5.328, 0.0], [-9.228, 5.328, 0.0], [0.0, 0.0, 44.15]], "sites_fractional": [["Si", 0.0036, 0.5034, 0.6222], ["Si", 0.1632, 0.8344, 0.6215], ["Si", 0.0005, 0.0025, 0.6212], ["Si", 0.1657, 0.3345, 0.6217], ["Si", 0.3324, 0.6661, 0.619], ["Si", 0.3379, 0.1702, 0.6214], ["Si", 0.498, 0.4988, 0.6183], ["Si", 0.6627, 0.8296, 0.6212], ["Si", 0.498, 0.9988, 0.6203], ["Si", 0.6688, 0.3412, 0.6209], ["Si", 0.8342, 0.6714, 0.6185], ["Si", 0.8295, 0.1671, 0.6235], ["C", 0.1672, 0.6696, 0.6066], ["C", 0.3321, 0.0005, 0.6074], ["C", 0.1683, 0.1691, 0.6077], ["C", 0.3307, 0.4987, 0.606], ["C", 0.4998, 0.8337, 0.6062], ["C", 0.5006, 0.3346, 0.6055], ["C", 0.6648, 0.6664, 0.6056], ["C", 0.8309, 1.0, 0.6083], ["C", 0.6653, 0.1687, 0.6077], ["C", 0.8375, 0.5046, 0.6069], ["C", 0.0004, 0.8373, 0.6058], ["C", 0.9983, 0.3328, 0.6081], ["Si", 0.1664, 0.6673, 0.5639], ["Si", 0.3329, 0.0, 0.5641], ["Si", 0.167, 0.1672, 0.5643], ["Si", 0.3321, 0.499, 0.5633], ["Si", 0.5002, 0.8336, 0.5635], ["Si", 0.5, 0.3331, 0.5633], ["Si", 0.6663, 0.6668, 0.5632], ["Si", 0.8326, 0.9999, 0.5646], ["Si", 0.6666, 0.167, 0.5644], ["Si", 0.8345, 0.5007, 0.5639], ["Si", 0.0003, 0.8342, 0.5635], ["Si", 0.9995, 0.3329, 0.5646], ["C", 0.1667, 0.5, 0.5495], ["C", 0.3333, 0.8333, 0.5495], ["C", 0.1667, 1.0, 0.5495], ["C", 0.3333, 0.3333, 0.5495], ["C", 0.5, 0.6667, 0.5495], ["C", 0.5, 0.1667, 0.5495], ["C", 0.6667, 0.5, 0.5495], ["C", 0.8333, 0.8333, 0.5495], ["C", 0.6667, 1.0, 0.5495], ["C", 0.8333, 0.3333, 0.5495], ["C", 0.0, 0.6667, 0.5495], ["C", 0.0, 0.1667, 0.5495], ["Si", 0.1667, 0.5, 0.5066], ["Si", 0.3333, 0.8333, 0.5066], ["Si", 0.1667, 1.0, 0.5066], ["Si", 0.3333, 0.3333, 0.5066], ["Si", 0.5, 0.6667, 0.5066], ["Si", 0.5, 0.1667, 0.5066], ["Si", 0.6667, 0.5, 0.5066], ["Si", 0.8333, 0.8333, 0.5066], ["Si", 0.6667, 1.0, 0.5066], ["Si", 0.8333, 0.3333, 0.5066], ["Si", 0.0, 0.6667, 0.5066], ["Si", 0.0, 0.1667, 0.5066], ["C", 0.1667, 0.6667, 0.4924], ["C", 0.3333, 0.0, 0.4924], ["C", 0.1667, 0.1667, 0.4924], ["C", 0.3333, 0.5, 0.4924], ["C", 0.5, 0.8333, 0.4924], ["C", 0.5, 0.3333, 0.4924], ["C", 0.6667, 0.6667, 0.4924], ["C", 0.8333, 0.0, 0.4924], ["C", 0.6667, 0.1667, 0.4924], ["C", 0.8333, 0.5, 0.4924], ["C", 0.0, 0.8333, 0.4924], ["C", 0.0, 0.3333, 0.4924], ["Si", 0.1667, 0.6667, 0.4496], ["Si", 0.3333, 0.0, 0.4496], ["Si", 0.1667, 0.1667, 0.4496], ["Si", 0.3333, 0.5, 0.4496], ["Si", 0.5, 0.8333, 0.4496], ["Si", 0.5, 0.3333, 0.4496], ["Si", 0.6667, 0.6667, 0.4496], ["Si", 0.8333, 0.0, 0.4496], ["Si", 0.6667, 0.1667, 0.4496], ["Si", 0.8333, 0.5, 0.4496], ["Si", 0.0, 0.8333, 0.4496], ["Si", 0.0, 0.3333, 0.4496], ["C", 1.0, 0.5, 0.4355], ["C", 0.1667, 0.8333, 0.4355], ["C", 0.0, 0.0, 0.4355], ["C", 0.1667, 0.3333, 0.4355], ["C", 0.3333, 0.6667, 0.4355], ["C", 0.3333, 0.1667, 0.4355], ["C", 0.5, 0.5, 0.4355], ["C", 0.6667, 0.8333, 0.4355], ["C", 0.5, 1.0, 0.4355], ["C", 0.6667, 0.3333, 0.4355], ["C", 0.8333, 0.6667, 0.4355], ["C", 0.8333, 0.1667, 0.4355], ["Si", 1.0, 0.5, 0.3926], ["Si", 0.1667, 0.8333, 0.3926], ["Si", 0.0, 0.0, 0.3926], ["Si", 0.1667, 0.3333, 0.3926], ["Si", 0.3333, 0.6667, 0.3926], ["Si", 0.3333, 0.1667, 0.3926], ["Si", 0.5, 0.5, 0.3926], ["Si", 0.6667, 0.8333, 0.3926], ["Si", 0.5, 1.0, 0.3926], ["Si", 0.6667, 0.3333, 0.3926], ["Si", 0.8333, 0.6667, 0.3926], ["Si", 0.8333, 0.1667, 0.3926], ["C", 0.1667, 0.6667, 0.3783], ["C", 0.3333, 0.0, 0.3783], ["C", 0.1667, 0.1667, 0.3783], ["C", 0.3333, 0.5, 0.3783], ["C", 0.5, 0.8333, 0.3783], ["C", 0.5, 0.3333, 0.3783], ["C", 0.6667, 0.6667, 0.3783], ["C", 0.8333, 0.0, 0.3783], ["C", 0.6667, 0.1667, 0.3783], ["C", 0.8333, 0.5, 0.3783], ["C", 0.0, 0.8333, 0.3783], ["C", 0.0, 0.3333, 0.3783], ["H", 0.1667, 0.6667, 0.3541], ["H", 0.3333, 0.0, 0.3541], ["H", 0.1667, 0.1667, 0.3541], ["H", 0.3333, 0.5, 0.3541], ["H", 0.5, 0.8333, 0.3541], ["H", 0.5, 0.3333, 0.3541], ["H", 0.6667, 0.6667, 0.3541], ["H", 0.8333, 0.0, 0.3541], ["H", 0.6667, 0.1667, 0.3541], ["H", 0.8333, 0.5, 0.3541], ["H", 0.0, 0.8333, 0.3541], ["H", 0.0, 0.3333, 0.3541], ["Si", 0.002, 0.4988, 0.9991], ["Si", 0.1681, 0.8316, 0.9984], ["Si", 0.9985, 0.9961, 0.0002], ["Si", 0.1604, 0.3258, 0.0006], ["Si", 0.3333, 0.669, 0.0001], ["Si", 0.3292, 0.1603, 0.0011], ["Si", 0.4997, 0.4966, 0.0002], ["Si", 0.6709, 0.8336, 0.9984], ["Si", 0.5033, 0.0005, 0.9996], ["Si", 0.6661, 0.3326, 0.0001], ["Si", 0.8343, 0.6646, 0.9993], ["Si", 0.8348, 0.1666, 0.0017], ["C", 0.1669, 0.6657, 0.014], ["C", 0.3348, 0.9975, 0.0141], ["C", 0.1643, 0.1631, 0.0145], ["C", 0.3313, 0.4974, 0.0129], ["C", 0.503, 0.8329, 0.0133], ["C", 0.4981, 0.3306, 0.0142], ["C", 0.6662, 0.6646, 0.013], ["C", 0.8335, 0.9979, 0.0147], ["C", 0.667, 0.1672, 0.0144], ["C", 0.8339, 0.4987, 0.0135], ["C", 0.0004, 0.8308, 0.0136], ["C", 0.0009, 0.3331, 0.0148], ["Si", 0.1665, 0.6666, 0.0567], ["Si", 0.3336, 0.9992, 0.0568], ["Si", 0.1657, 0.1658, 0.0572], ["Si", 0.3326, 0.4994, 0.0567], ["Si", 0.5008, 0.8335, 0.0565], ["Si", 0.4998, 0.3329, 0.0571], ["Si", 0.6667, 0.6666, 0.0565], ["Si", 0.833, 0.999, 0.057], ["Si", 0.6663, 0.1668, 0.057], ["Si", 0.8337, 0.4999, 0.0566], ["Si", 0.0001, 0.8326, 0.0566], ["Si", 0.0004, 0.3336, 0.0572], ["C", 0.1667, 0.5, 0.0712], ["C", 0.3333, 0.8333, 0.0712], ["C", 0.1667, 1.0, 0.0712], ["C", 0.3333, 0.3333, 0.0712], ["C", 0.5, 0.6667, 0.0712], ["C", 0.5, 0.1667, 0.0712], ["C", 0.6667, 0.5, 0.0712], ["C", 0.8333, 0.8333, 0.0712], ["C", 0.6667, 1.0, 0.0712], ["C", 0.8333, 0.3333, 0.0712], ["C", 0.0, 0.6667, 0.0712], ["C", 0.0, 0.1667, 0.0712], ["Si", 0.1667, 0.5, 0.1141], ["Si", 0.3333, 0.8333, 0.1141], ["Si", 0.1667, 1.0, 0.1141], ["Si", 0.3333, 0.3333, 0.1141], ["Si", 0.5, 0.6667, 0.1141], ["Si", 0.5, 0.1667, 0.1141], ["Si", 0.6667, 0.5, 0.1141], ["Si", 0.8333, 0.8333, 0.1141], ["Si", 0.6667, 1.0, 0.1141], ["Si", 0.8333, 0.3333, 0.1141], ["Si", 0.0, 0.6667, 0.1141], ["Si", 0.0, 0.1667, 0.1141], ["C", 0.1667, 0.6667, 0.1283], ["C", 0.3333, 0.0, 0.1283], ["C", 0.1667, 0.1667, 0.1283], ["C", 0.3333, 0.5, 0.1283], ["C", 0.5, 0.8333, 0.1283], ["C", 0.5, 0.3333, 0.1283], ["C", 0.6667, 0.6667, 0.1283], ["C", 0.8333, 0.0, 0.1283], ["C", 0.6667, 0.1667, 0.1283], ["C", 0.8333, 0.5, 0.1283], ["C", 0.0, 0.8333, 0.1283], ["C", 0.0, 0.3333, 0.1283], ["Si", 0.1667, 0.6667, 0.1711], ["Si", 0.3333, 0.0, 0.1711], ["Si", 0.1667, 0.1667, 0.1711], ["Si", 0.3333, 0.5, 0.1711], ["Si", 0.5, 0.8333, 0.1711], ["Si", 0.5, 0.3333, 0.1711], ["Si", 0.6667, 0.6667, 0.1711], ["Si", 0.8333, 0.0, 0.1711], ["Si", 0.6667, 0.1667, 0.1711], ["Si", 0.8333, 0.5, 0.1711], ["Si", 0.0, 0.8333, 0.1711], ["Si", 0.0, 0.3333, 0.1711], ["C", 1.0, 0.5, 0.1852], ["C", 0.1667, 0.8333, 0.1852], ["C", 0.0, 0.0, 0.1852], ["C", 0.1667, 0.3333, 0.1852], ["C", 0.3333, 0.6667, 0.1852], ["C", 0.3333, 0.1667, 0.1852], ["C", 0.5, 0.5, 0.1852], ["C", 0.6667, 0.8333, 0.1852], ["C", 0.5, 1.0, 0.1852], ["C", 0.6667, 0.3333, 0.1852], ["C", 0.8333, 0.6667, 0.1852], ["C", 0.8333, 0.1667, 0.1852], ["Si", 1.0, 0.5, 0.2281], ["Si", 0.1667, 0.8333, 0.2281], ["Si", 0.0, 0.0, 0.2281], ["Si", 0.1667, 0.3333, 0.2281], ["Si", 0.3333, 0.6667, 0.2281], ["Si", 0.3333, 0.1667, 0.2281], ["Si", 0.5, 0.5, 0.2281], ["Si", 0.6667, 0.8333, 0.2281], ["Si", 0.5, 1.0, 0.2281], ["Si", 0.6667, 0.3333, 0.2281], ["Si", 0.8333, 0.6667, 0.2281], ["Si", 0.8333, 0.1667, 0.2281], ["C", 0.1667, 0.6667, 0.2424], ["C", 0.3333, 0.0, 0.2424], ["C", 0.1667, 0.1667, 0.2424], ["C", 0.3333, 0.5, 0.2424], ["C", 0.5, 0.8333, 0.2424], ["C", 0.5, 0.3333, 0.2424], ["C", 0.6667, 0.6667, 0.2424], ["C", 0.8333, 0.0, 0.2424], ["C", 0.6667, 0.1667, 0.2424], ["C", 0.8333, 0.5, 0.2424], ["C", 0.0, 0.8333, 0.2424], ["C", 0.0, 0.3333, 0.2424], ["H", 0.1667, 0.6667, 0.2666], ["H", 0.3333, 0.0, 0.2666], ["H", 0.1667, 0.1667, 0.2666], ["H", 0.3333, 0.5, 0.2666], ["H", 0.5, 0.8333, 0.2666], ["H", 0.5, 0.3333, 0.2666], ["H", 0.6667, 0.6667, 0.2666], ["H", 0.8333, 0.0, 0.2666], ["H", 0.6667, 0.1667, 0.2666], ["H", 0.8333, 0.5, 0.2666], ["H", 0.0, 0.8333, 0.2666], ["H", 0.0, 0.3333, 0.2666], ["O", 0.8905, 0.0639, 0.82], ["O", 0.5333, 0.8878, 0.9065], ["Hf", 0.2029, 0.406, 0.8004], ["O", 0.6902, 0.8437, 0.9607], ["Hf", 0.0599, 0.0471, 0.8116], ["O", 0.8673, 0.1321, 0.7447], ["O", 0.3364, 0.6668, 0.9625], ["O", 0.4467, 0.1255, 0.9067], ["O", 0.3208, 0.3191, 0.9151], ["O", 0.7023, 0.7246, 0.7603], ["O", 0.2895, 0.7283, 0.7084], ["O", 0.0126, 0.3875, 0.7932], ["Y", 0.5957, 0.1869, 0.688], ["O", 0.4948, 0.9863, 0.658], ["O", 0.8323, 0.666, 0.9619], ["Hf", 0.3398, 0.3291, 0.6873], ["O", 0.0169, 0.3878, 0.717], ["Hf", 0.2757, 0.3994, 0.8711], ["O", 0.8668, 0.9229, 0.7099], ["Hf", 0.4382, 0.2826, 0.8094], ["O", 0.6002, 0.9887, 0.7163], ["O", 0.6274, 0.4135, 0.9047], ["O", 0.1783, 0.8337, 0.9621], ["O", 0.3367, 0.6605, 0.6562], ["O", 0.7021, 0.7396, 0.8954], ["O", 0.8243, 0.4244, 0.8711], ["O", 0.5315, 0.4484, 0.7116], ["O", 0.6713, 0.3581, 0.6571], ["O", 0.8881, 0.6715, 0.9037], ["Hf", 0.4807, 0.5533, 0.7472], ["O", 0.8642, 0.0178, 0.9167], ["O", 0.3415, 0.5792, 0.9009], ["O", 0.3337, 0.5562, 0.7733], ["O", 0.0612, 0.9542, 0.9075], ["O", 0.6559, 0.3385, 0.9626], ["Hf", 0.7213, 0.9161, 0.7402], ["O", 0.6074, 0.3656, 0.838], ["O", 0.0782, 0.8437, 0.727], ["O", 0.3565, 0.1873, 0.6584], ["Hf", 0.7103, 0.5641, 0.8712], ["Hf", 0.1745, 0.5353, 0.69], ["O", 0.5989, 0.9441, 0.7751], ["Y", 0.8506, 0.4655, 0.9289], ["Hf", 0.8934, 0.7158, 0.7538], ["O", 0.1564, 0.3173, 0.9619], ["Hf", 0.4733, 0.8234, 0.6866], ["O", 0.5055, 0.5373, 0.8625], ["O", 0.8258, 0.6572, 0.7104], ["O", 0.883, 0.6632, 0.8424], ["O", 0.0102, 0.9036, 0.7793], ["Hf", 0.6333, 0.2346, 0.8791], ["O", 0.4857, 0.4835, 0.9618], ["Hf", 0.4729, 0.2824, 0.9352], ["O", 0.8309, 0.6924, 0.6558], ["O", 0.2239, 0.4969, 0.8399], ["O", 0.7052, 0.2728, 0.7318], ["O", 0.1425, 0.8332, 0.6584], ["O", 0.0257, 0.5124, 0.6587], ["O", 0.567, 0.7257, 0.7137], ["O", 0.3116, 0.4774, 0.7119], ["O", 0.8375, 0.1668, 0.9654], ["O", 0.1804, 0.1694, 0.7109], ["Hf", 0.6992, 0.0334, 0.9347], ["O", 0.6381, 0.8018, 0.6586], ["O", 0.6369, 0.1166, 0.8468], ["Hf", 0.0524, 0.8136, 0.8732], ["O", 0.7431, 0.2184, 0.9131], ["O", 0.7222, 0.2262, 0.7895], ["O", 0.4066, 0.1107, 0.7854], ["O", 0.5183, 0.0027, 0.9623], ["O", 0.8224, 0.1645, 0.6607], ["Y", 0.8497, 0.4428, 0.8204], ["O", 0.4982, 0.4229, 0.778], ["Hf", 0.892, 0.3359, 0.7537], ["Y", 0.2217, 0.0585, 0.7471], ["O", 0.3207, 0.155, 0.9641], ["O", 0.1744, 0.3411, 0.6604], ["O", 0.586, 0.8338, 0.839], ["O", 0.9976, 0.9933, 0.9629], ["Hf", 0.656, 0.633, 0.6847], ["O", 0.1908, 0.2093, 0.7822], ["O", 0.4945, 0.4965, 0.6559], ["O", 0.1289, 0.971, 0.8429], ["O", 0.0024, 0.4948, 0.9625], ["Hf", 0.9962, 0.8401, 0.6858], ["O", 0.2044, 0.7853, 0.8863], ["O", 0.4219, 0.102, 0.7246], ["O", 0.2736, 0.2773, 0.8343], ["Hf", 0.0806, 0.1436, 0.9249], ["Y", 0.9708, 0.1574, 0.6951], ["Hf", 0.6884, 0.0168, 0.817], ["O", 0.0045, 0.0047, 0.6586], ["Hf", 0.3221, 0.4953, 0.9419], ["O", 0.0874, 0.2725, 0.8921], ["Y", 0.3317, 0.8874, 0.9264], ["Hf", 0.5295, 0.7381, 0.878], ["O", 0.886, 0.5401, 0.7711], ["Hf", 0.5595, 0.1042, 0.7571], ["Hf", 0.8557, 0.8206, 0.9311]]}, "definitions": "The barrier for holes is the channel's valence edge less the insulator's, and that for electrons is the insulator's conduction edge less the channel's. By our own rule, the glass's valence edge passes over one filled level for every 20 anions, which in oxides usually puts it 0.2 to 0.7 eV under the highest, and with nitrogen can put it further. Its conduction edge passes over up to as many empty levels that are spread over fewer than ten atoms.", "run_times": ["r²SCAN and HSE06 on the channel's crystal (8 atoms): 8 s on 16 vCPUs (Intel Xeon).", "melt, quench and vibrations of the glass with PET-MAD, 6 runs (87 atoms): 1,227 to 1,283 s each on 4 vCPUs (AMD EPYC).", "r²SCAN relaxation of the glass in the DFT code, 6 runs (87 atoms): 89 to 566 s each on 16 vCPUs (AMD EPYC, Intel Xeon).", "levels of the glass in the DFT code, once with HSE06 and twice with dielectric-dependent PBE0, 6 runs (87 atoms): 328 to 394 s each on 16 vCPUs (AMD EPYC).", "melt and quench of the insulator on the channel with PET-MAD, 10 runs (267 atoms): 871 to 2,820 s each on 16 vCPUs (AMD EPYC, Intel Xeon).", "r²SCAN relaxation of the stack in the DFT code, 10 runs (363 atoms): 194 to 399 s each on 16 vCPUs (AMD EPYC, Intel Xeon)."]}